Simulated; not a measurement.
{"formula": "MnPdPt2", "space_group": "I4/mmm", "property": "Bader charges", "method": {"name": "r²SCAN, with Bader's analysis of the density", "program": "our DFT code", "known_error": "In our tests on over 100 crystals, our DFT code's and VASP's mean charges of an element differed by 0.01 e in the median, and by about 0.3 e at most, in perchlorates, where our DFT code's match a calculation with all the electrons."}, "notes": ["A Bader charge is not an oxidation state: in a salt it's usually smaller, and in an alloy it also counts how the atoms share the space.", "Our own script averages the atoms' charges, and gives any maximum of the density on a bond between two like atoms of a non-metal or metalloid to those atoms.", "Electrons between the atoms, as in an electride, count as an atom's unless the density has a maximum there.", "The values leave out spin–orbit coupling.", "The remaining notes are on the crystal's structure and ground state.", "r²SCAN can give a metal moments that are too large, or that the real one lacks, and can choose the wrong order."], "caution": "The crystal's structure or ground state is in some doubt; see the notes after the results.", "values": {"mean_charges_e": {"Mn": 1.08, "Pd": -0.1, "Pt": -0.49}, "mean_basin_volumes_Å3": {"Mn": 10.0, "Pd": 14.8, "Pt": 17.5}}, "structure": {"cell": {"a": 3.895, "c": 7.882}, "sites": [["Mn", "2a", 0, 0, 0], ["Pd", "2b", 0, 0, 0.5], ["Pt", "4d", 0, 0.5, 0.25]], "relaxed_in": "r²SCAN", "starting_structure": "a calculated one from the Alexandria database"}, "ground_state": {"method": "r²SCAN", "program": "our DFT code", "energy_above_hull_meV_per_atom": 33, "magnetic_order": "antiferromagnetic"}, "notes_on_the_results": {"notes": ["The remaining notes are on the crystal's structure and ground state.", "Another structure of this formula, one from Alexandria in space group P4/mmm, lies 33 meV per atom below the crystal."]}, "run_times": {"this_property": ["Our DFT code, r²SCAN single point with Bader charges (8 atoms, 810 k-points, spin-polarised): 48 s on 4 vCPUs (Intel Xeon)."]}}